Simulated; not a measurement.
{"formula": "YTeO3(NO3)", "space_group": "Cmce", "property": "lattice thermal conductivity", "of": {"temperature_K": 300}, "method": {"name": "the phonons' Boltzmann equation with three-phonon, four-phonon and isotope scattering, and wave-like tunnelling between branches, on forces from r²SCAN+rVV10", "program": "The DFT code, phono3py 4.13 and FourPhonon 1.3, with our own scripts for the force constants", "known_error": "In our tests near 300 K, some in PBEsol, crystals that were too anharmonic for this method or had imaginary modes came out at 0.3 to 4 times the measured value."}, "notes": ["The crystal is taken as perfectly ordered, and any mixing of its elements on one kind of site, as in a solid solution, would usually lower the conductivity, and greatly if their masses differ widely.", "An element's sites are numbered in the order in which the structure lists them.", "Wavevectors q are in the reciprocal axes of the conventional cell. After ≡ comes the shortest equivalent one.", "The values leave out spin–orbit coupling.", "The remaining notes are on the crystal's structure and ground state.", "The gap in r²SCAN+rVV10 is typically 20 to 30% too narrow, by our tests."], "caution": "Some of these results are doubtful; see the notes after them.", "structure": {"cell": {"a": 7.671, "b": 15.312, "c": 8.726}, "sites": [["Y", "8f", 0, 0.227, 0.0066], ["N", "8f", 0, 0.1015, 0.2616], ["Te", "8e", 0.25, 0.3952, 0.25], ["O", "8f", 0, 0.053, 0.3714], ["O", "8f", 0, 0.0761, 0.1249], ["O", "8f", 0, 0.1335, 0.8044], ["O", "8f", 0, 0.1859, 0.2783], ["O", "16g", 0.219, 0.1817, 0.5819]], "relaxed_in": "r²SCAN+rVV10", "starting_structure": "a calculated one from the Open Quantum Materials Database"}, "values": {"conductivity_W_per_m_K": null}, "ground_state": {"method": "r²SCAN+rVV10", "program": "dft", "energy_above_hull_meV_per_atom": 20, "magnetic_order": "none"}, "notes_on_the_results": {"notes": ["The conductivity isn't settled, since the calculation gives its phonons a mean width of 25.9% of their frequencies, counting none as over 100%, which is too wide for the method, whose limit is 8%. That width may be the method's error, since the crystal has stiff bonds, with phonons up to 1557 cm⁻¹, and where such bonds swing, as in a molecular ion, this method can overstate four-phonon scattering. Without four-phonon scattering, whose calculated rates are unsure once they are so high, the mean width would be 2.4%. The fitted force constants give no imaginary phonon.", "Much of the heat would pass by tunnelling between modes, which this method overestimates in a crystal of weakly bound layers, chains or molecules. The solution itself came to 1.22 W/(m K), as a mean over directions. That and the figures below may be far off, and count as no values. In our tests, crystals that were too anharmonic mostly came out at 0.4 to 0.9 times their measured conductivities, but CuI at 4 times. The force constants were fitted to the forces in 40 randomly displaced supercells, with Born charges found by perturbation theory with r²SCAN.", "By direction, the solution came to 1.80 W/(m K) along a, 0.62 along b and 1.23 along c. The lowest isn't settled, since much of it is tunnelling between modes, which this method overestimates across weakly bound layers or chains.", "The heat capacity is 2.03 MJ/(m³ K). In displacements as large as classical thermal motion's, the cubic forces are 14% of the harmonic ones. The strongest bonds set that figure, which says little of a loosely held atom. Over all the modes, most of which carry little heat, the phonons' widths are on average 25.9% of their frequencies, and would be 2.4% without four-phonon scattering. Four-phonon collisions make 26% of the scattering of those that carry the heat.", "Half of the heat is carried by phonons below 302 cm⁻¹, and nine tenths below 475, in a spectrum that reaches 1557 and whose widest gap runs from 801 to 1039. Half is carried by free paths of over 2.2 nm, in modes that hold 2.9% of the heat capacity. Half is carried by phonons that are faster than 2.6 km/s, and half by those that live longer than 0.59 ps. These medians follow whichever modes still carry the heat, so more scattering can raise them.", "By frequency, in steps of 100 cm⁻¹ from zero, the shares of the heat are 28, 9, 12, 22, 19, 4 and 5%, with 1% above 700. By branch, counted from the lowest at each wavevector, the first 6 carry 12, 4, 10, 1, 0 and 0%, and the other 102 together 73%.", "These are the 8 modes with the largest shares of the heat on this mesh of 150 wavevectors, each with its number of equivalent wavevectors, its frequency, speed and lifetime, and their joint share: branch 3 at q = (0, 0, 1/5), ×2, 30 cm⁻¹, 3.5 km/s, 11 ps, 3.8%; branch 3 at q = (0, 1/3, 0), ×2, 23 cm⁻¹, 3.0 km/s, 13 ps, 2.8%; branch 1 at q = (0, 0, 1/5), ×2, 18 cm⁻¹, 2.2 km/s, 18 ps, 2.4%; branch 1 at q = (1/5, 0, 0), ×2, 18 cm⁻¹, 2.6 km/s, 10 ps, 2.3%; branch 1 at q = (1/5, 1/3, 0), ×4, 28 cm⁻¹, 2.5 km/s, 4.1 ps, 1.3%; branch 66 at q = (1/5, 1/3, 1/5), ×8, 419 cm⁻¹, 6.6 km/s, 0.54 ps, 1.2%; branch 1 at q = (0, 1/3, 1/5), ×4, 21 cm⁻¹, 1.9 km/s, 6.0 ps, 1.0%; branch 66 at q = (2/5, 1/3, 2/5), ×8, 433 cm⁻¹, 6.0 km/s, 0.57 ps, 1.0%. The modes nearest Γ also stand for the longer waves that the mesh misses, so their shares, and those of the lowest frequencies, depend on the mesh. The four-phonon rates are sampled at random, so the lifetime and share of a mode that is scattered mostly that way can be far off.", "It would be 106% higher without four-phonon scattering, the same with one isotope of each element, and the same by relaxation times. The rise without four-phonon scattering is more than those collisions' share suggests, partly since it rests on modes with little other scattering, which are sampled coarsely. Tunnelling between modes gives 43% of it, or 0.52 W/(m K), which is left out of the shares of the heat above. Our own correction for the longest sound waves, which phono3py's mesh samples poorly, gives 4% of the conductivity. In grains of 100 nm, whose walls scatter every phonon, it is 1.17 W/(m K), or 96% as much. That includes 0.52 W/(m K) of tunnelling, which was calculated again with the walls' scattering added to the modes' widths. Of the heat in those grains, tunnelling aside, half is carried below 316 cm⁻¹ and nine tenths below 508, and the lowest three branches carry 23%. Tunnelling isn't calculated again for the mean values without four-phonon scattering and with one isotope of each element, but is held at 0.52 W/(m K).", "By the fitted force constants, the lowest optical mode at Γ is 58 cm⁻¹, with 42% of its kinetic energy on Y, 32% on O (11% on O5) and 20% on Te; and the lowest mode of the waves that double the cell, at the zone-boundary point q = (1, 0, 0) ≡ (0, 1, 0), is 23 cm⁻¹, moving the atoms mostly along a, with 46% of its kinetic energy on Te, 30% on Y and 24% on O. Under 40 cm⁻¹ the fit can be off by tens of cm⁻¹, and can hide a weak instability. A mode can be low because its atoms are heavy, so these shares needn't show which atom is held most loosely.", "At 300 K its phonons are strongly damped. Heat then also shifts their frequencies, which is left out, and can change the value by a third or more. The widths and the four-phonon share may be too high, and the conductivity too low, since the crystal has stiff bonds, with phonons up to 1557 cm⁻¹, and where such bonds swing, as in a molecular ion, this method can overstate four-phonon scattering.", "A separate calculation of its harmonic spectrum, by frozen waves, found no imaginary mode at its own wavevectors."]}, "run_times": {"this_property": ["Drawing of randomly displaced supercells: 2 s on 4 vCPUs (AMD EPYC).", "r²SCAN+rVV10 single point, 44 runs: from 10 s (108 atoms, 2 k-points) to 43 s (180 atoms, 4 k-points) on 16 vCPUs (AMD EPYC), summing to 15 min.", "r²SCAN DFPT permittivity and Born charges with their ground state (36 atoms, 3×3×3 k-mesh, further k-points of its own for the field's response): 38 s on 16 vCPUs (AMD EPYC).", "phono3py and FourPhonon, phonon Boltzmann transport with three-phonon scattering and randomly sampled four-phonon processes, after a fit of force constants to given forces (36 atoms, 150 three-phonon q-points): 6.8 min on 16 vCPUs (AMD EPYC).", "Together these used 6.0 vCPU-hours."]}}